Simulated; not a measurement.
{"formula": "Ce3NS3", "space_group": "Pnma", "property": "magnetic ground state among collinear orders", "method": {"name": "r²SCAN", "program": "dft", "known_error": "On compounds of Ce, Yb and the actinides in our tests, it told rightly whether a magnet has a net moment or is an antiferromagnet in 29 of 41, and gave moments to 30 of 43 that have no magnetic order."}, "notes": ["The moments are spins alone, and a site's is that within a sphere whose radius is about 0.4 of its atom's shortest bond.", "A label such as Ce1 counts that element's sites, in the structure's order.", "The polarisation is averaged over about 0.1 eV.", "r²SCAN leaves the 4f electron of trivalent Ce at the Fermi level, which can make an insulator a metal. A partly filled 4f shell has several states in r²SCAN, and a calculation can end in one that is up to 0.1 eV per atom above the lowest.", "r²SCAN can give a metal moments that are too large, or that the real one lacks, and can choose the wrong order.", "The moment on Ce is the spin alone, without the orbital moment, which opposes the spin and is usually larger."], "caution": "Some of these results are doubtful; see the notes after them.", "values": {"magnetic_order": "ferromagnetic", "kind_of_order_is_decided_in_this_method": false, "net_moment_μB_per_formula_unit": 2.99, "magnetisation_T": 0.21, "site_moments_μB": {"Ce1": 0.87, "Ce2": 0.91, "Ce3": 0.93, "N": -0.05}, "spin_polarisation_at_fermi_level_percent": 91, "list_of_orders": [{"order": "parallel spins", "energy_meV_per_magnetic_atom": 0}, {"order": "spins opposed in none of the Ce2–Ce3 pairs at 3.57 Å, none of the Ce1–Ce3 pairs at 3.82 Å, all at 4.35 Å, none of the Ce2–Ce3 pairs at 5.41 Å, all of the Ce1–Ce3 pairs at 5.95 Å, none of the Ce2–Ce3 pairs at 6.00 Å and all of the Ce1–Ce2 pairs at 6.25 Å", "energy_meV_per_magnetic_atom": 1.7}, {"order": "spins opposed in half of the Ce2–Ce3 pairs at 3.57 Å, none of the Ce1–Ce3 pairs at 3.82 Å, all at 4.35 Å, half of the Ce2–Ce3 pairs at 5.41 Å, all of the Ce1–Ce3 pairs at 5.95 Å, half of the Ce2–Ce3 pairs at 6.00 Å and half of the Ce1–Ce2 pairs at 6.25 Å", "energy_meV_per_magnetic_atom": 2.6}, {"order": "spins opposed in none of the Ce2–Ce3 pairs at 3.57 Å, half of the Ce1–Ce3 pairs at 3.82 Å, none at 4.35 Å, all of the Ce2–Ce3 pairs at 5.41 Å, all of the Ce1–Ce3 pairs at 5.95 Å, all of the Ce2–Ce3 pairs at 6.00 Å and all of the Ce1–Ce2 pairs at 6.25 Å", "energy_meV_per_magnetic_atom": 3.2}]}, "structure": {"cell": {"a": 12.252, "b": 4.061, "c": 13.082}, "sites": [["Ce", "4c", 0.0394, 0.25, 0.1507], ["Ce", "4c", 0.0847, 0.25, 0.6268], ["Ce", "4c", 0.2242, 0.25, 0.8668], ["N", "4c", 0.0485, 0.25, 0.7976], ["S", "4c", 0.0812, 0.25, 0.3924], ["S", "4c", 0.2705, 0.25, 0.2003], ["S", "4c", 0.3623, 0.25, 0.499]], "relaxed_in": "r²SCAN", "starting_structure": "a calculated one from the Materials Project"}, "ground_state": {"method": "r²SCAN", "program": "dft", "energy_above_hull_meV_per_atom": 0}, "notes_on_the_results": {"notes": ["By their coarse meshes of k-points, the list's energies can be several meV off.", "The magnetic order is undecided, since the lowest states are too close to rank with confidence. One of them has opposed spins and no net moment, and the values are for another. The pairs that S bridges at over 140° are Ce–S–Ce at 5.95 to 6.25 Å (168 to 176°).", "This is the lowest state found from 62 collinear starts. The list's distances and energies, per Ce, are from rougher runs with fewer k-points, on the structure relaxed from parallel spins. With the two compared states relaxed and with the full k-points, the best other state lies 1.7 meV per Ce higher. The list leaves out further states, from +2.8 up.", "It isn't a half-metal: the minority spin has a gap of 1.87 eV, but the Fermi level lies 0.11 eV above it."]}}